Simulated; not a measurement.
{"formula": "Rb2S2", "space_group": "P-62m", "property": "point defect", "of": {"defect": "Cl on S's site", "site": ["S", "4h", "1/3", "2/3", 0.1786]}, "method": {"name": "r²SCAN+rVV10 supercell at one k-point, searched from several starting structures in PBEsol, corrected for its size, and set against HSE06's band edges", "program": "VASP 6.6.1, with our DFT code for the band edges and the permittivity, and pydefect 0.10.1 for the correction"}, "notes": ["Charges from +1 to −1 were calculated, in a supercell of 48 atoms whose images lie 10.7 Å apart. There, at one mean-value k-point, away from Γ, VASP relaxed 14 defect structures with PBEsol, and then, with r²SCAN+rVV10, the best at each charge that the defect held. A relaxation stops, often at its first step in the second functional, once it is predicted to gain under 4 meV more in the first or 8 meV in the second, and that gain is counted. One that runs out of steps may have up to 50 meV left. The size correction (after Kumagai and Oba) uses a static permittivity of 4.7 to 6.4 by axis. Of two sites it is on the one that is lowest at a charge of +1, by 0.06 eV in PBEsol. Its other charges were started only there, and on another site its levels may differ.", "The remaining notes are on the crystal's structure and ground state.", "The gap in r²SCAN+rVV10 is typically 20 to 30% too narrow, by our tests."], "caution": "Some of these results are doubtful; see the notes after them.", "values": {"host_band_gap_eV": 2.67, "stable_charges": [-1], "further_charges_may_be_stable": true, "transition_levels": [], "formation_energy_with_fermi_level_at_valence_band_top_eV": {"-1": 2.02}, "formation_energy_with_fermi_level_in_mid_gap_eV": 0.69, "growth_for_these_energies": {"favours_the_defect": "most", "chemical_potentials_from_elements_at_0_K_eV": {"Cl": -2.82, "S": -0.47}, "in_equilibrium_with": ["solid RbCl from the Materials Project"]}}, "structure": {"cell": {"a": 8.855, "c": 5.981}, "sites": [["Rb", "3f", 0.3054, 0, 0], ["Rb", "3g", 0.6408, 0, 0.5], ["S", "2e", 0, 0, 0.3228], ["S", "4h", "1/3", "2/3", 0.1786]], "relaxed_in": "r²SCAN+rVV10", "starting_structure": "a calculated one from the Materials Project"}, "ground_state": {"method": "r²SCAN+rVV10", "program": "our DFT code", "energy_above_hull_meV_per_atom": 0, "magnetic_order": "none"}, "notes_on_the_results": {"notes": ["Aligned by the mean electrostatic potential, HSE06's valence-band top lies 0.43 eV below r²SCAN+rVV10's, and its conduction-band bottom 0.40 eV above r²SCAN+rVV10's, whose gap is 1.85 eV with the supercell's settings. Unless it is said below, a deep level stays put while those edges move, so its depth changes by that edge's shift.", "At a charge of +1, it has 6 Rb at 3.22 to 3.41 Å and 1 S at 3.82 Å, where S had 2 S at 2.14 to 3.84 Å and 6 Rb at 3.26 to 3.43 Å (of which 1 S is now 4.75 Å away), and one S atom has moved 2.6 Å away from the defect's site. At a charge of −1, it has 6 Rb at 3.24 to 3.32 Å and 2 S at 3.46 Å, where S had 1 S at 2.14 Å and 6 Rb at 3.26 to 3.43 Å, and lies 0.5 Å off the site, and 2 S atoms have moved 0.8 Å off their sites.", "Not every starting structure settled in the search for a distortion that traps a hole at a charge of −1, so a lower state at a charge of 0 may have been missed.", "These further numbers aren't settled. A state at a charge of 0 isn't counted, since a carrier might trap itself more deeply. If it is counted, then by r²SCAN+rVV10's own states, at +1, 0 and −1, the metastable (0/−1) lies 0.73 eV above the valence-band top. At a charge of 0 the search for a trapped hole found one that is bound by 1.16 eV, but without the hole that structure relaxes in PBEsol to 0.19 eV below the counted one at −1. The distortion that traps the hole costs 0.90 eV, so that its light would peak at 0.62 eV.", "At a charge of +1, but for the move of the valence-band top to HSE06's, holes are bound hardly more deeply than in the perfect crystal, if at all, and may lie on the host. So that charge isn't counted. Whether a charge more positive than −1 is stable isn't known, since that turns on an energy that this method can't give.", "These numbers aren't settled, and are only for information. With the Fermi level at the valence-band top, the formation energy came out at 0.28 eV at a charge of +1. Counted from the valence-band top, the runs put the level (+1/−1) at 0.87 eV.", "Cl₂ is taken as no richer than at 1000 K and 1 bar, and all else is at 0 K. With the Fermi level less than 0.65 eV below the conduction-band bottom its energy is below zero, so it would form until it had pushed the Fermi level back.", "Only the nearest neighbours are listed, so longer bonds may be left out. HSE06 often makes so wide a gap too narrow, by a few tenths of an eV or, in the widest, by over 2 eV, so levels may lie further from one edge or both than is given, and one just inside the true gap may be missed. The edges' error also passes into the formation energies of charged states, and of those with a shallow or localised carrier.", "Another form of this crystal is 1 meV per atom lower, so this one may be unstable to a distortion that this supercell can't hold."], "on_the_method": {"known_error": "Twenty donors' levels were 0.15 eV from measured ones on average, but the seven deeper than 0.1 eV were 0.4 off and the worst 1.4; formation energies were 0.5 eV off for Schottky and Frenkel pairs, nearly all in halides, and a like calculation of neutral oxygen vacancies was 0.8 eV off."}}, "run_times": {"this_property": ["Our DFT code, r²SCAN single point, 2 runs (12 atoms): 10 s (36 k-points) and 16 s (175 k-points) on 4 vCPUs (AMD EPYC).", "Our DFT code, r²SCAN single point with band energies (12 atoms, 36 k-points, bands at 45 k-points): 9 s on 16 vCPUs (AMD EPYC).", "Our DFT code, r²SCAN single point with band energies, 2 runs (12 atoms, 36 k-points): 13 s (bands at 13 k-points) and 15 s (bands at 11 k-points) on 4 vCPUs (AMD EPYC).", "Our DFT code, HSE06 single point (12 atoms, 36 k-points): 38 s on 16 vCPUs (AMD EPYC).", "Our DFT code, r²SCAN single point with band energies (12 atoms, 80 k-points, bands at 4 k-points): 12 s on 4 vCPUs (AMD EPYC).", "Our DFT code, r²SCAN DFPT Γ-point phonons, permittivity and Born charges with their ground state (12 atoms, 45 k-points, further k-points of its own for the field's response): 40 s on 16 vCPUs (AMD EPYC).", "pydefect, finite-size charge corrections, 27 runs: 2 to 5 s each on 4 vCPUs, summing to 85 s.", "Its runs, timed or not, include those on the perfect crystal, and any on an element, but not those behind its hull of competing phases."]}}